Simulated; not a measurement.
{"formula": "Sr3Mn2ZrO9", "space_group": "P-3m1", "property": "refractive index and optical absorption", "method": {"name": "r²SCAN+U by independent particles, moved to HSE06's gap, without excitons, local fields, phonons or spin–orbit coupling", "program": "dft", "known_error": "We have no test on magnets, and in our tests on 54 other crystals with direct gaps over 1.2 eV, it missed the refractive index measured below the gap by 3% on average."}, "notes": ["In a magnet one shift for all transitions is crude, and those within an ion's own shell, which colour many such crystals, are missing.", "The onsets share the error of HSE06's gap. In our tests on 44 magnetic insulators of 3d metals, HSE06 missed the measured gap, mostly an edge of absorption, by 0.7 eV on average, and was usually too wide.", "Coordinates of k are in the reciprocal axes of the conventional cell.", "The remaining notes are on the crystal's structure and ground state.", "In our tests on oxides, the gap in r²SCAN with a U missed measured ones by 0.5 eV on average, and was about as often too wide as too narrow.", "r²SCAN+U can choose the wrong magnetic order, or give one to a crystal that really has none."], "structure": {"cell": {"a": 5.514, "c": 6.796}, "sites": [["Sr", "1a", 0, 0, 0], ["Sr", "2d", "1/3", "2/3", 0.3158], ["Mn", "2d", "1/3", "2/3", 0.8392], ["Zr", "1b", 0, 0, 0.5], ["O", "3e", 0.5, 0, 0], ["O", "6i", 0.1741, 0.8259, 0.6781]], "relaxed_in": "r²SCAN+U (U = 1.7 eV on Mn)", "starting_structure": "a calculated one from the Alexandria database"}, "values": {"refractive_index_at_long_wavelengths": 2.27, "electronic_permittivity": 5.16, "refractive_index_at_589_nm": 2.38, "refractive_index_at_589_nm_by_polarisation": {"across c": 2.38, "along c": 2.39}, "birefringence_at_long_wavelengths": 0.005, "birefringence_at_589_nm": 0.005, "abbe_number": 14, "onset_of_direct_absorption_at_1_per_μm_eV": 3.47, "onset_above_band_gap_eV": 0.34, "onset_of_direct_absorption_at_10_per_μm_eV": 3.74, "direct_absorption_at_589_nm_per_μm": 0, "efficiency_of_an_ideal_solar_cell_0.5_μm_thick_by_direct_absorption_percent": 1.4}, "ground_state": {"method": "r²SCAN+U", "program": "dft", "energy_above_hull_meV_per_atom": 13, "magnetic_order": "antiferromagnetic"}, "notes_on_the_results": {"notes": ["Every transition is moved up by 1.17 eV, which makes the least direct gap 3.32 eV, as in HSE06. The band gap in HSE06 is 3.13 eV, and without phonons nothing is absorbed between the two.", "The transition across r²SCAN+U's least direct gap, at a point near k = (0.01, 0.07, 0.13), is weak: its Kane energy 2|p|²/m is 0.01 eV, as a mean over polarisations (0.01 across c and 0.00 along c). The first transition at that point whose mean Kane energy is 1 eV or more lies 0.44 eV higher.", "The polarisations' onsets lie close together: their spread, from where one reaches 1 per μm to where all do, is 0.02 eV.", "Up to 10 eV, the mean ε₂, smoothed, has peaks of 6.0 at 4.2 eV, 6.8 at 5.5 eV, 6.1 at 6.5 eV and 4.1 at 7.8 eV.", "Sunlight (AM1.5G) offers 1.2 mA/cm² above the band gap of 3.13 eV, of which a film 500 nm thick on a mirror, with no reflection at its front, absorbs 0.5 by direct transitions. With only the radiative loss of a perfect absorber with that gap, a film's efficiency would be 1.4%."]}, "run_times": {"this_property": ["HSE06 single point with band energies (15 atoms, 36 k-points, bands at 3 k-points, spin-polarised): 45 s on 16 vCPUs (AMD EPYC).", "r²SCAN+U single point with independent-particle optics, 2 runs (15 atoms, 288 k-points, spin-polarised): 38 s (1 k-point for the optics, 51 empty bands) and 5.7 min (71 empty bands) on 16 vCPUs (AMD EPYC).", "Together these used 1.9 vCPU-hours."]}}